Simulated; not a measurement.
{"formula": "PbMoO4", "space_group": "I4_1/a", "property": "relaxed structure and ground state", "method": {"name": "vdW-DF-cx", "program": "VASP 6.6.1", "in_general": "The crystal is relaxed with density functional theory in VASP, a plane-wave PAW code, using vdW-DF-cx, a nonlocal van der Waals functional, with spin. DFT starts from a learned potential's guess (PET-MAD or PET-OMat) where that lies near the starting structure, and from the starting structure too where the guess goes far. A few collinear magnetic orders are tried wherever a moment survives, and the relaxation keeps the starting symmetry unless such an order lowers it. All this is at 0 K, for perfectly ordered crystals, without zero-point energy, spin–orbit coupling or a Hubbard U. VASP gives the energies, forces and stresses, and our own optimiser moves the atoms and the cell, with the stress corrected for the finite cutoff.", "caveats": ["Spin–orbit coupling, which is left out, may narrow this gap. In our tests on 186 insulators with lead, pooled over methods from PBE and r²SCAN to hybrids and G₀W₀, it took 0.3 eV off the gap in the median, and up to 1.4."]}, "structure": {"origin_choice": 2, "cell": {"a": 5.438, "c": 12.035}, "sites": [["Pb", "4a", 0, 0.25, 0.125], ["Mo", "4b", 0, 0.25, 0.625], ["O", "16f", 0.1408, 0.0157, 0.7069]], "relaxed_in": "vdW-DF-cx", "starting_structure": "a measured one from the Crystallography Open Database", "before_relaxation": {"space_group": "I4_1/a", "origin_choice": 2, "cell": {"a": 5.431, "c": 12.106}, "sites": [["Pb", "4a", 0, 0.25, 0.125], ["Mo", "4b", 0, 0.25, 0.625], ["O", "16f", 0.1366, 0.0148, 0.7061]]}}, "values": {"volume_Å3_per_atom": 14.83, "density_g_per_cm3": 6.85, "formation_energy_eV_per_atom": -1.878, "band_gap_eV": 2.6, "least_direct_gap_eV": 2.73, "magnetic_order": "none"}, "measured": ["Measured at an unlisted temperature: a = 5.431 Å and c = 12.106 Å (Leciejewicz, Zeitschrift für Kristallographie 121, 158, 1965; COD 9008105). The relaxed volume is 0.3% smaller. In the measured cell, the relaxed fractional coordinates put every atom within 0.03 Å of its measured place."], "notes_on_the_results": {"notes": ["Relaxed PbMoO₄: space group I4_1/a, 12 atoms in the primitive cell, 14.83 Å³ per atom, 6.85 g/cm³", "Neighbours: Pb has 8 O (4 at 2.60 and 4 at 2.62 Å) [PbO₈ triangular dodecahedron]. Mo has 4 O at 1.78 Å [MoO₄ tetrahedron]. O has 1 Mo at 1.78 Å and 2 Pb at 2.60 and 2.62 Å. The shortest Pb–Mo distance is 3.85 Å.", "Formation energy: −1.878 eV per atom, from fcc Pb (space group Fm-3m), bcc Mo (space group Im-3m) and O₂ molecules.", "Magnetism: no moments survive from a start with parallel spins.", "Band gap (vdW-DF-cx): 2.60 eV, indirect, from a point near k = (0.33, 0.41, 0) to a point near k = (0.47, 0.03, 0.08). The least direct gap is 2.73 eV, at a point near k = (0.47, 0.01, 0). Spin–orbit coupling, which is left out, may narrow this gap. In our tests on 186 insulators with lead, pooled over methods from PBE and r²SCAN to hybrids and G₀W₀, it took 0.3 eV off the gap in the median, and up to 1.4. Here k is in the reciprocal axes of the conventional cell."]}, "run_times": {"this_calculation": ["VASP, vdW-DF-cx single point (12 atoms, 32 k-points, spin-polarised, light settings): 50 s on 16 vCPUs (Intel Xeon).", "The learned potential PET-OMat, finite-difference Hessian to precondition DFT's relaxation, 2 runs (12 atoms): 10 to 11 s each on 4 vCPUs (AMD EPYC).", "VASP, vdW-DF-cx relaxation, 2 runs (12 atoms): 2.5 min (128 k-points, 3 steps) and 2.7 min (32 k-points, 4 steps) on 16 vCPUs.", "VASP, vdW-DF-cx single point with band energies (12 atoms, 75 k-points, bands at 93 k-points): 2.5 min on 16 vCPUs (AMD EPYC).", "Together these used 2.3 vCPU-hours."]}}